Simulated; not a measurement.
{"material": "amorphous Bi₅₀La₅₀ oxide", "nominal_atomic_percent": {"Bi": 20.0, "La": 20.0, "O": 60.0}, "how_its_cells_were_made": "The learned potential PET-MAD-S 1.6 cooled 6 melts of about 100 atoms (starting temperature 3900 to 4300 K) at 87 to 96 K/ps, with its pressure corrected to DFT's, to 45% of their starting temperature, and then to 300 K in a few ps. VASP, in r²SCAN+rVV10 without spin, then relaxed each glass's atoms and volume at 0 K. Springs kept the hot anions from pairing. So fast a quench leaves more disorder than a real glass has, and the composition may really crystallise or unmix.", "cell": "Number 2 of 6. One cell's values scatter about the glass's.", "atoms_in_the_cell": {"Bi": 20, "La": 20, "O": 60}, "structure": {"method": "A learned potential's quench, last relaxed in r²SCAN+rVV10 by our DFT code.", "cubic_cell_side_angstrom": 12.384, "positions_angstrom": {"Bi": [[2.8, 0.86, 0.14], [1.9, 3.6, 9.9], [3.71, 10.62, 2.53], [11.42, 5.98, 9.87], [8.23, 11.39, 10.27], [11.63, 0.73, 10.48], [3.06, 4.18, 2.45], [5.52, 3.63, 12.28], [3.44, 2.13, 6.18], [4.37, 11.08, 6.04], [2.71, 9.93, 11.3], [5.56, 7.25, 2.13], [9.25, 5.25, 1.8], [10.28, 11.31, 2.09], [4.54, 0.56, 9.07], [9.54, 4.58, 6.77], [0.59, 9.22, 2.13], [8.02, 10.88, 4.62], [7.66, 6.42, 9.65], [0.57, 9.47, 5.52]], "La": [[12.34, 3.19, 0.72], [8.77, 2.91, 9.96], [12.06, 5.49, 3.8], [6.51, 4.38, 4.0], [10.1, 8.63, 7.92], [10.21, 12.18, 7.22], [6.77, 7.73, 6.3], [7.11, 1.81, 6.82], [8.75, 1.68, 0.85], [11.73, 9.46, 11.03], [0.95, 0.32, 3.78], [2.39, 6.45, 11.85], [5.69, 0.93, 3.03], [9.83, 2.17, 4.07], [4.91, 4.9, 7.97], [3.53, 7.49, 4.96], [1.38, 5.96, 7.31], [3.8, 8.32, 8.65], [1.37, 11.15, 8.22], [0.12, 2.5, 6.85]], "O": [[1.44, 9.03, 9.85], [5.39, 3.02, 1.91], [0.49, 11.45, 10.55], [11.45, 10.11, 0.83], [9.66, 2.66, 7.64], [0.97, 4.62, 11.49], [8.47, 0.26, 5.67], [3.57, 10.77, 9.26], [1.95, 2.02, 1.67], [11.08, 0.87, 2.07], [2.42, 9.25, 3.83], [0.82, 1.87, 11.18], [8.3, 3.49, 5.4], [11.79, 10.75, 3.48], [10.24, 2.86, 11.86], [5.13, 2.45, 8.0], [1.4, 6.42, 5.07], [5.9, 8.08, 3.98], [3.88, 8.21, 11.12], [9.26, 12.08, 11.92], [5.76, 2.32, 4.91], [2.81, 5.68, 9.58], [9.91, 6.3, 3.44], [11.6, 6.77, 7.89], [9.63, 5.07, 9.52], [8.44, 9.71, 6.36], [11.32, 0.99, 5.42], [4.36, 5.88, 3.27], [1.18, 5.09, 1.98], [1.26, 8.51, 0.16], [9.98, 10.66, 9.39], [7.2, 2.31, 11.69], [5.97, 11.3, 4.62], [11.65, 10.26, 7.17], [4.92, 9.11, 6.57], [5.64, 12.18, 7.41], [1.98, 8.9, 6.98], [1.36, 11.39, 5.73], [3.57, 6.6, 7.03], [4.44, 12.33, 1.22], [8.3, 3.52, 2.51], [1.76, 10.98, 1.77], [12.09, 0.71, 8.37], [3.76, 5.04, 0.67], [3.5, 12.21, 3.85], [6.09, 5.51, 6.0], [5.84, 7.09, 8.62], [0.2, 4.16, 8.7], [8.43, 7.02, 7.8], [10.98, 3.77, 2.54], [1.58, 2.14, 5.06], [3.98, 2.38, 11.6], [2.77, 0.81, 7.88], [11.29, 4.09, 5.58], [8.04, 0.58, 2.86], [2.59, 3.79, 7.13], [7.06, 4.46, 9.13], [10.27, 7.88, 10.18], [8.4, 0.64, 8.97], [7.14, 5.95, 2.15]]}}, "density": {"method": "The volume that VASP's r²SCAN+rVV10 gave after the learned potential's quench.", "known_error": "It was 4% from the measured density (root mean square) in 45 oxide glasses and dense films.", "g_per_cm3": 6.92}, "thermal_conductivity": {"method": "Calculated by the harmonic theory of Allen and Feldman, in r²SCAN+rVV10 without spin, by our plane-wave PAW DFT code. That relaxed the cell's atoms again at its volume, to 0.003 eV/Å, and found its force constants by perturbation theory, at 500 eV and Γ. They were interpolated to 4×4×4 wavevectors, with the long-ranged forces of the Born charges. A mode's diffusivity sums its couplings to the others by the heat flux, and we gave that sum's delta function a Gaussian's standard deviation of 0.73 meV, which is four spacings of the lower half of the modes. The modes have Bose–Einstein statistics, and the structure is frozen at every temperature. Anharmonicity, the long free paths of sound waves, any electrons' heat and a film's interfaces are left out.", "known_error": "It usually reads low, and it failed its check on films. For about 55 bulk oxide glasses at room temperature, it gave a median 0.8 of the measured value, and 0.65 to 1.1 for eight in ten. About a quarter of those were measured as diffusivities, which we multiplied by our own heat capacities. For 19 oxide and nitride films the median was 0.8 too, but that range was 0.5 to 1.6, and it predicted the changes between one laboratory's films no better than assuming none. In–Zn and In–Ga–Zn oxides read 0.45 to 0.75, and no oxide of Hf or Zr could be checked. Other temperatures are nearly unchecked, and the cold values can be much lower still, as Si₃N₄'s was at 100 K.", "cautions": ["Some of these results are doubtful; see the notes after them."], "at_300_k_w_per_m_k": 0.524, "along_x_y_and_z_at_300_k_w_per_m_k": [0.538, 0.535, 0.499], "by_temperature_w_per_m_k": {"100 K": 0.305, "150 K": 0.395, "200 K": 0.456, "250 K": 0.497, "300 K": 0.524, "400 K": 0.556, "500 K": 0.572, "600 K": 0.582}, "notes_on_the_results": {"cautions": ["In this cell, some interpolated modes away from Γ are imaginary, and are left out."]}}, "dielectric_response": {"method": "Perturbation theory in r²SCAN+rVV10 by our DFT code, on a shifted 2×2×2 mesh, with the ions' part from the harmonic modes at Γ. One soft mode can dominate that part in a cell.", "known_error": "These weren't themselves checked against measurements. In 356 oxide cells both constants were a median 2% above those of a method in VASP, whose static constant erred by about 25% against measured oxides. That one was 1.6 to 1.8 times too high for five of nine films with much La or Zr, and only 0.4 to 0.6 of the four highest measured constants, those of Nb₂O₅, SrTa₂O₆, LaLuO₃ and a bismuth borate.", "electronic_dielectric_constant": 4.4, "static_dielectric_constant": 21.7, "mean_born_charges_e": {"Bi": 3.39, "La": 4.12, "O": -2.5}}, "run_times": ["r²SCAN+rVV10 relaxation, perturbation theory with a field and Allen–Feldman sums in our DFT code (100 atoms): 873 s on 16 vCPUs (AMD EPYC)."]}